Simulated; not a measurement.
{"formula": "RbSnS4", "space_group": "P2_1/c", "property": "relaxed structure and formation energy", "method": {"name": "r²SCAN+rVV10", "program": "dft", "known_error": "On compounds with a large volume per atom in our tests, it missed measured formation enthalpies by 0.06 eV per atom and volumes by 1.7% on average. Its competing phases and elements may have used any of our builds. Put on one zero, their energies agreed within 0.13 meV per atom in nine of ten, but about one magnetic run in fifty ended in another state."}, "notes": ["A learned potential took the relaxation's first steps, and DFT finished it. No distortion of lower symmetry was looked for, except any that an order of spins or orbitals brings, so the crystal may be unstable against one.", "The values with spin–orbit coupling rest on a further run, with no atom moved. All the others leave it out.", "The hull is built from a list of measured and predicted phases of these elements, in the same method. Most of those were relaxed by a learned potential and then loosely by DFT, which in a few left the potential's cell as it was.", "A label such as Rb1 counts that element's sites, in the structure's order.", "The formation energy is relative to bcc Rb, grey Sn and orthorhombic S₈.", "Our list of phases has no other structure of this formula, so none was compared.", "The gap in r²SCAN+rVV10 is typically 20 to 30% too narrow, by our tests."], "structure": {"cell": {"a": 9.762, "b": 10.014, "c": 14.787, "beta": 111.85}, "sites": [["Rb", "4e", 0.122, 0.2256, 0.0922], ["Rb", "4e", 0.353, 0.6319, 0.2044], ["Sn", "4e", 0.3098, 0.0002, 0.4046], ["Sn", "4e", 0.4892, 0.6747, 0.514], ["S", "4e", 0.0055, 0.6415, 0.6948], ["S", "4e", 0.0342, 0.6568, 0.2293], ["S", "4e", 0.048, 0.057, 0.4006], ["S", "4e", 0.2119, 0.567, 0.7216], ["S", "4e", 0.2471, 0.7252, 0.9614], ["S", "4e", 0.3445, 0.2298, 0.3357], ["S", "4e", 0.4133, 0.0364, 0.0812], ["S", "4e", 0.4368, 0.1028, 0.5752]], "relaxed_in": "r²SCAN+rVV10", "before_relaxation": {"source": "a calculated one from the Materials Project", "space_group": "P2_1/c", "cell": {"a": 9.853, "b": 10.028, "c": 15.053, "beta": 112.19}, "sites": [["Rb", "4e", 0.1224, 0.2261, 0.0953], ["Rb", "4e", 0.3567, 0.6348, 0.2033], ["Sn", "4e", 0.3101, 0.0001, 0.4051], ["Sn", "4e", 0.4895, 0.6751, 0.5132], ["S", "4e", 0.0083, 0.6422, 0.6972], ["S", "4e", 0.0359, 0.6561, 0.2273], ["S", "4e", 0.0503, 0.0596, 0.401], ["S", "4e", 0.212, 0.567, 0.7247], ["S", "4e", 0.2486, 0.7249, 0.961], ["S", "4e", 0.3447, 0.2293, 0.3383], ["S", "4e", 0.4168, 0.0357, 0.0812], ["S", "4e", 0.4375, 0.1022, 0.5736]]}}, "values": {"formation_energy_eV_per_atom": -0.714, "energy_above_hull_meV_per_atom": 0, "cohesive_energy_eV_per_atom": 3.48, "band_gap_eV": 1.75, "gap_is_direct": false, "least_direct_gap_eV": 1.78, "density_g_per_cm3": 3.29, "volume_Å3_per_atom": 27.95, "magnetic_order": "none", "formation_energy_with_spin_orbit_eV_per_atom": -0.712, "band_gap_with_spin_orbit_eV": 1.75, "least_direct_gap_with_spin_orbit_eV": 1.79, "dimensions_of_bonding": 3, "is_polar": false, "nearest_neighbours_Å": {"S–S": 2.04, "Sn–S": 2.41, "Rb–S": 3.28}, "neighbours": {"Rb1": "10 S at 3.42 to 4.04 Å [1 more S at 4.29 Å]", "Rb2": "9 S at 3.28 to 4.11 Å and 1 Sn at 4.03 Å [4 more S at 4.44 to 4.57 Å]", "Sn1": "6 S at 2.56 to 2.60 Å [SnS₆ octahedron, angles 81 to 98°]", "Sn2": "5 S (3 at 2.41, 1 at 2.56 and 1 at 2.82 Å) [SnS₅ trigonal bipyramid]", "S1": "2 S at 2.04 and 2.08 Å (106° apart) and 3 Rb (1 at 4.02 and 2 at 4.04 Å)", "S2": "2 S at 2.05 and 2.08 Å (106° apart) and 2 Rb at 3.28 and 3.57 Å", "S3": "1 S at 2.05 Å, 1 Sn at 2.60 Å (S–S–Sn 100°) and 3 Rb (1 at 3.43, 1 at 3.71 and 1 at 3.73 Å)", "S4": "1 S at 2.04 Å, 1 Sn at 2.60 Å (S–S–Sn 104°) and 2 Rb at 3.36 and 3.43 Å", "S5, S6 and S7": "2 Sn at 2.41 to 2.59 Å (91 to 98° apart) and 2 Rb at 3.28 to 3.48 Å", "S8": "3 Sn (1 at 2.57, 1 at 2.59 and 1 at 2.82 Å) and 3 Rb (1 at 3.32, 1 at 3.61 and 1 at 4.11 Å)"}, "shortest_distances_of_other_pairs_Å": {"Sn–Sn": 3.54}, "lowest_mixture_of_other_formulas": [{"formula": "Rb2Sn2S5", "space_group": "C2/c", "share_of_atoms": 0.75, "formation_energy_eV_per_atom": -0.938, "structure_is_by_analogy": true}, {"formula": "S", "share_of_atoms": 0.25}], "energy_above_that_mixture_meV_per_atom": -11}, "measured": ["Measured on Rb2Sn2S8 (β): band gap 2.14 eV (orthorhombic).", "Measured on Rb2Sn2S8 (α): band gap 2.22 eV (monoclinic).", "Measured on Rb2Sn2S8 (β, orthorhombic): band gap 2.14 eV.", "Measured: density 3.29 g/cm³ (α, monoclinic, calculated from X-ray cell)."], "notes_on_the_results": {"notes": ["Its formula gives only the ratio of its atoms. Judged by their distances, some form S4 groups.", "Through its 6 S, Sn1 shares edges with 3 Sn. Through its 5 S, Sn2 shares edges with 3 Sn. That count leaves out Rb.", "The relaxed crystal is itself among the listed phases, one from the Materials Project, and the Materials Project or the COD lists a sample in its space group.", "No moments survive from a start with parallel spins.", "The band gap is indirect, from the zone-boundary point k = (0.5, 0, 0) to a point near k = (0.13, 0, 0.27). At their nearest, the two edges' k-points lie 0.24 Å⁻¹ apart. The least direct gap lies at a point near k = (0.39, 0, 0.16). Here k is in the reciprocal axes of the conventional cell."]}, "run_times": {"relaxation_and_ground_state": ["The learned potential PET-MAD, first guess at the structure, which DFT may not use (48 atoms): 17 s on 4 vCPUs (Intel Xeon).", "r²SCAN+rVV10 single point, 2 runs (48 atoms): 27 s (36 k-points) and 29 s (12 k-points, spin-polarised) on 16 vCPUs (AMD EPYC).", "r²SCAN+rVV10 single point (48 atoms, 6 k-points): 19 s on 4 vCPUs (Intel Xeon 6975P-C).", "r²SCAN+rVV10 relaxation (48 atoms, 12 k-points, 7 steps): 30 s on 16 vCPUs (AMD EPYC).", "r²SCAN+rVV10 single point with band energies, 2 runs (48 atoms, 12 k-points): 26 s (bands at 26 k-points) and 51 s (bands at 38 k-points) on 16 vCPUs (AMD EPYC).", "r²SCAN+rVV10+SOC single point with band energies (48 atoms, 6 k-points, bands at 15 k-points): 75 s on 16 vCPUs (AMD EPYC).", "Together these used 66 vCPU-minutes."]}}